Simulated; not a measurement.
{"subject": "Diffusion of one Sn adatom on Si(100)-(2×1), with one Cl on each dimer atom", "series": ["Adatoms on Si(100)-(2×1), with one Cl on each dimer atom, in which the adatom changes"], "substrate": "The cell has Cl₈H₁₆Si₅₆ and one adatom, in 10.87 × 10.87 Å at 90°, and is 26.4 Å high. The slab was cut from the bulk crystal, with 7 atomic layers and an H-capped back. The lowest 2 layers and their H are held. Its lattice constants are r²SCAN+rVV10's. The clean slab was relaxed in each semilocal method, also from one random shake, which found nothing lower by over 0.02 eV.", "method": {"r²SCAN+rVV10": "Plane-wave PAW in the DFT code, with a cutoff of 510 eV (the middle of a smooth one), 2 × 2 k-points shifted off Γ, Gaussian smearing of 0.01 eV extrapolated to zero, and a dipole correction. Spin is collinear, with a free moment. Each site and saddle is converged to 0.03 eV/Å on DFT's own forces, and each saddle's DFT curvature along its path is negative or nearly zero, unless a doubt says otherwise. Forces had an SCF tolerance of 1e-6 eV an atom, which is looser than the default. Each energy had the default, and the program's search for lower electronic states.", "rev-vdW-DF2": "Converged in the same way in the same cell, with a cutoff of 510 eV. Its points began at r²SCAN+rVV10's, and it had no search of its own for other sites or paths.", "PBEsol": "Converged in the same way in the same cell, with a cutoff of 510 eV. Its points began at r²SCAN+rVV10's, and it had no search of its own for other sites or paths.", "HSE06+D3(BJ)": "Single points on r²SCAN+rVV10's structures, at 510 eV, with the search for lower electronic states. D3 has its published weights, under which its coefficients can jump along a path, so the barriers are HSE06's without it. Only each route's highest saddle was repeated.", "search": "The learned potential PET-MAD-S v1.6.0, corrected to this case's 42 r²SCAN+rVV10 points, proposed the structures. From 14 unlike places it found 2 sites and traced 2 paths between sites. Exchange with the surface's atoms isn't covered. Every energy here is DFT's, but which sites a saddle joins, and the stability of each point in other directions, rest on that corrected potential. Two uncorrected potentials also relaxed starts on and between the surface's caps, and gave no new low site. Routes that stop at a minimum beneath the surface weren't sought.", "left_out": "The energies have no zero-point or thermal part, and no spin–orbit coupling. The cell is neutral, and the surface has no defects but those named."}, "known_errors": ["Against 87 measured barriers on flat faces, mostly of metals, r²SCAN+rVV10's median error is 26% (0.08 eV), more often too high than too low, which misses our mark of 20%. Between cases that share an adatom or a substrate and differ by over 0.1 eV, it has the right order in 169 of 186 pairs, with a mean error of 47% of the mean difference. The measurements have errors too, and those of different laboratories sometimes differ severalfold. Only 9 of them aren't on metals (Ge(001), Si(001), TiO2(110), graphene), and there the median error is 31% (0.09 eV), or 26% in PBEsol.", "Against 26 measured adsorption energies of metal atoms, nearly all on metals, r²SCAN+rVV10's median error is 26% (0.53 eV; always guessing the measured median gives 15%), and it binds too strongly in 21. That misses our mark of 10%.", "A harder search from other starts, begun on another potential, was made for 19 random cases of this sort (4 slower ones, on the less symmetric faces above all, had not ended, and may do worse). It changed 1 of 18 barriers by over 0.03 eV (+0.12 eV), and 3 more had a value in only one of the searches. Rearranged structures are only met by chance, and it met one over 0.1 eV below the usual search's lowest in 4 of those cases. In one its lowest site was 0.1 eV (3%) lower.", "Thicker or wider slabs of this sort weren't tried with an adatom."], "meanings": "An adsorption energy is from the clean slab and the free atom, and is negative where the atom binds. A barrier for hopping is the highest saddle on the lowest route that was found from the adatom's lowest site to a copy of it, less that site's energy. A structure counts as rearranged, and not as a site, if an atom of the slab has left its place, or if the adatom lies over 2 Å below where it would touch the slab from above (by covalent radii). The capping Cl isn't counted in that height, so a site may lie between the caps or under them. At a site no such Cl has come off the slab.", "doubts": ["Some of these results are doubtful; see the notes after them."], "energies_eV": {"barrier for hopping, in the easiest direction": {"r²SCAN+rVV10": 0.7, "rev-vdW-DF2": 0.793, "PBEsol": 0.967, "HSE06": 0.683}, "barrier for hopping, in any other direction": {"r²SCAN+rVV10": 0.751, "rev-vdW-DF2": 0.842, "PBEsol": 1.008, "HSE06": 0.752}, "adsorption energy": {"r²SCAN+rVV10": -1.335, "rev-vdW-DF2": -1.541, "PBEsol": -1.906, "HSE06+D3(BJ)": -1.468}, "adsorption energy in the rearranged structure": {"r²SCAN+rVV10": -2.325}}, "agreement_between_methods": ["The barrier for hopping spans 0.284 eV among these 4 methods, or 36% of their mean size.", "The adsorption energy spans 0.571 eV among these 4 methods, or 37% of their mean size.", "They agree on the sign of each energy that more than one of them gives."], "rates_per_second": {"about": "At 25, 100, 250 and 400 °C, for crossing one copy of that saddle from the site that its barrier counts from, by transition-state theory with no tunnelling or recrossing. Every method takes r²SCAN+rVV10's prefactors, which treat the adatom alone, on a held slab, as a quantum harmonic oscillator. The prefactors haven't been checked against measurements, and an error of 0.1 eV in a barrier changes a rate 49-fold at 25 °C and 5.6-fold at 400 °C.", "hopping, in the easiest direction": {"prefactor": "1.5e12, 1.5e12, 1.5e12, 1.5e12 (from vibrations of 2.1, 2.3 and 2.6 THz at the site, and 2.7 and 3.3 THz across the saddle)", "r²SCAN+rVV10": "2.1e0, 5.1e2, 2.6e5, 8.4e6", "rev-vdW-DF2": "5.7e-2, 2.8e1, 3.3e4, 1.7e6", "PBEsol": "6.6e-5, 1.3e-1, 7.0e2, 8.4e4", "HSE06": "4.1e0, 8.7e2, 3.8e5, 1.1e7", "fastest_over_slowest": "6.3e4, 6.9e3, 5.4e2, 1.3e2"}, "hopping, in any other direction": {"prefactor": "1.6e12, 1.6e12, 1.6e12, 1.6e12 (from vibrations of 2.1, 2.3 and 2.6 THz at the site, and 2.8 and 2.8 THz across the saddle)", "r²SCAN+rVV10": "3.3e-1, 1.2e2, 9.4e4, 3.9e6", "rev-vdW-DF2": "9.5e-3, 6.9e0, 1.3e4, 8.0e5", "PBEsol": "1.5e-5, 3.9e-2, 3.2e2, 4.6e4", "HSE06": "3.1e-1, 1.1e2, 9.2e4, 3.8e6", "fastest_over_slowest": "2.2e4, 3.0e3, 3.0e2, 84"}}, "routes_in_r²SCAN+rVV10": {"barrier for hopping, in the easiest direction": "The route runs along the dimer rows. On the corrected potential the route has 1 move, of 3.8 Å, and advances by (-2.7, -2.7) Å.", "barrier for hopping, in any other direction": "The route runs across the dimer rows. On the corrected potential the route has 2 moves, of 3.9 and 3.9 Å, and advances by (5.4, -5.4) Å."}, "sites_and_saddles_in_r²SCAN+rVV10": {"lowest site": {"nearest_neighbours_A": "2 Cl at 2.89, 2 Cl at 2.90, 4 Si at 3.37", "height_over_the_clean_slab's_outermost_atom_A": 0.51, "most_displaced_atom_of_the_slab": "Cl, by 0.14 Å", "adatom's_Bader_charge_e": 0.66, "adatom's_Hirshfeld_moment_muB": 0.0, "highest_filled_and_lowest_empty_level_at_the_sampled_k_points_from_the_vacuum_eV": {"r²SCAN+rVV10": [-4.49, -4.05], "HSE06+D3(BJ)": [-4.59, -3.98]}, "atoms_around_the_adatom_A": "Sn 0.00 0.00 0.00; Cl -2.84 -0.05 -0.53; Cl 0.05 2.84 -0.53; Cl -0.05 -2.85 -0.53; Cl 2.85 0.05 -0.53; Si 0.52 2.20 -2.50; Si 2.20 0.52 -2.50; Si -2.20 -0.52 -2.50; Si -0.52 -2.20 -2.50; Si -1.30 1.30 -3.65; Si 1.30 -1.30 -3.65"}, "saddle of the hop in the easiest direction": {"energy_over_the_lowest_site_eV": 0.7, "nearest_neighbours_A": "2 Cl at 2.65", "height_over_the_clean_slab's_outermost_atom_A": 1.78, "most_displaced_atom_of_the_slab": "Si, by 0.21 Å", "adatom's_Bader_charge_e": 0.7, "adatom's_Hirshfeld_moment_muB": 0.87, "cell's_moment_muB": 1.0, "adatom's_rough_share_of_the_motion_along_the_path": 0.83, "atoms_around_the_adatom_A": "Sn 0.00 0.00 0.00; Cl -1.35 1.35 -1.84; Cl 1.35 -1.35 -1.84; Si 0.84 -0.83 -3.93; Si -0.83 0.84 -3.93; Cl 4.03 1.34 -1.80; Cl -4.03 -1.34 -1.80; Cl -1.34 -4.03 -1.80; Cl 1.34 4.03 -1.80"}, "saddle of the hop in another direction": {"energy_over_the_lowest_site_eV": 0.751, "nearest_neighbours_A": "2 Cl at 2.67", "height_over_the_clean_slab's_outermost_atom_A": 1.48, "most_displaced_atom_of_the_slab": "Si, by 0.18 Å", "adatom's_Bader_charge_e": 0.71, "adatom's_Hirshfeld_moment_muB": 0.86, "cell's_moment_muB": 1.0, "adatom's_rough_share_of_the_motion_along_the_path": 0.68, "atoms_around_the_adatom_A": "Sn 0.00 0.00 0.00; Cl -1.02 -1.93 -1.55; Cl 1.93 1.02 -1.55; Cl -3.61 0.89 -1.50; Cl -0.89 3.61 -1.50; Si 2.38 0.36 -3.58; Si -0.36 -2.38 -3.58"}, "rearranged structure": {"energy_over_the_lowest_site_eV": -0.99, "nearest_neighbours_A": "1 Cl at 2.38, 1 Si at 2.76", "height_over_the_clean_slab's_outermost_atom_A": 0.88, "most_displaced_atom_of_the_slab": "Cl, by 2.09 Å, with its neighbours 1 Sn at 2.38 Å", "adatom's_Bader_charge_e": 0.98, "adatom's_Hirshfeld_moment_muB": 0.0, "highest_filled_and_lowest_empty_level_at_the_sampled_k_points_from_the_vacuum_eV": {"r²SCAN+rVV10": [-6.09, -4.56]}, "atoms_around_the_adatom_A": "Sn 0.00 0.00 0.00; Cl -0.13 2.23 0.83; Si 0.44 0.53 -2.67; Cl -2.71 -1.52 -0.93; Cl 2.74 -1.65 -0.92; Si 2.16 -1.14 -2.87"}}, "clean_surface": {"band_edges_on_a_Γ_centred_2x2_mesh_from_the_vacuum_eV": {"r²SCAN+rVV10": [-6.15, -4.9], "HSE06+D3(BJ)": [-6.49, -4.8]}, "the_same_at_the_k_points_of_the_adatom's_runs,_which_can_miss_the_edges": {"r²SCAN+rVV10": [-6.22, -4.71], "HSE06+D3(BJ)": [-6.55, -4.6]}}, "free_atom": {"moment_muB": {"r²SCAN+rVV10": 2.0, "rev-vdW-DF2": 2.0, "PBEsol": 2.0, "HSE06+D3(BJ)": 2.0}, "has_fractional_occupations_in": ["rev-vdW-DF2", "PBEsol"]}, "notes_on_the_results": {"doubts": ["The search met a structure in which the atom has gone beneath the surface, or displaced or reacted with its atoms, and which is 0.99 eV lower in r²SCAN+rVV10. So any barriers are those of a metastable adatom, and the barrier to that structure, which wasn't calculated, may be lower.", "In r²SCAN+rVV10 the saddle of the hop in the easiest direction and saddle of the hop in another direction have partly filled or nearly touching levels, so the energy and moment there may depend on the cell and the k-mesh, and no polaron was sought.", "For the lowest site, the program warned in HSE06+D3(BJ) that D3's coefficients switch near this geometry, which affects the adsorption energy.", "In HSE06+D3(BJ) the saddle of the hop in the easiest direction and saddle of the hop in another direction have partly filled or nearly touching levels, so the energy and moment there may depend on the cell and the k-mesh, and no polaron was sought."]}, "run_times": ["r²SCAN+rVV10 relaxation of a clean slab (80 atoms): 61 s on 16 vCPUs (AMD EPYC).", "search for sites and paths on the learned potential PET-MAD-S v1.6.0 (81 atoms): 157 s on 8 vCPUs (AMD EPYC).", "r²SCAN+rVV10 single points that steer the search in the DFT code, 12 runs (81 atoms): 128 to 369 s each on 16 vCPUs (AMD EPYC, AMD EPYC 9755, Intel Xeon, Intel Xeon 6975P-C).", "search for sites and paths on the learned potential PET-MAD-S v1.6.0, corrected to the DFT points so far, 3 runs (81 atoms): 131 to 442 s each on 8 vCPUs (AMD EPYC).", "r²SCAN+rVV10 points that settle a minimum, and its search for lower states, in the DFT code, 3 runs (81 atoms): 135 to 297 s each on 16 vCPUs (AMD EPYC, Intel Xeon).", "r²SCAN+rVV10 points that settle a saddle, and its search for lower states, in the DFT code, 2 runs (81 atoms): 316 to 404 s each on 16 vCPUs (AMD EPYC, Intel Xeon).", "search for sites between the caps, on the learned potential PET-MAD-S v1.6.0 (81 atoms): 86 s on 16 vCPUs (AMD EPYC).", "search for sites between the caps, on the learned potential PET-OMat-S v1.0.0 (81 atoms): 43 s on 16 vCPUs (AMD EPYC).", "r²SCAN+rVV10 single point of a clean slab, with the search for lower states, in the DFT code (80 atoms): 48 s on 16 vCPUs (AMD EPYC).", "r²SCAN+rVV10 states of a free atom in the DFT code (1 atoms): 259 s on 8 vCPUs (AMD EPYC).", "r²SCAN+rVV10 single point of a clean slab, for its band edges, in the DFT code (80 atoms): 9 s on one H200.", "r²SCAN+rVV10 single points for the adatom's vibrations in the DFT code, 3 runs (81 atoms): 107 to 389 s each on 16 vCPUs (AMD EPYC 9755, Intel Xeon 6975P-C).", "rev-vdW-DF2 relaxation of a clean slab, 2 runs (80 atoms): 29 to 65 s each on 16 vCPUs (AMD EPYC).", "rev-vdW-DF2 single point of a clean slab, with the search for lower states, in the DFT code (80 atoms): 61 s on 16 vCPUs (AMD EPYC).", "rev-vdW-DF2 states of a free atom in the DFT code (1 atoms): 86 s on 8 vCPUs (AMD EPYC).", "rev-vdW-DF2 points that settle a saddle, and its search for lower states, in the DFT code, 2 runs (81 atoms): 300 to 756 s each on 16 vCPUs (AMD EPYC, Intel Xeon).", "rev-vdW-DF2 points that settle a minimum, and its search for lower states, in the DFT code, 2 runs (81 atoms): 223 to 305 s each on 16 vCPUs (AMD EPYC).", "PBEsol relaxation of a clean slab, 2 runs (80 atoms): 17 to 48 s each on 16 vCPUs (AMD EPYC).", "PBEsol single point of a clean slab, with the search for lower states, in the DFT code (80 atoms): 51 s on 16 vCPUs (AMD EPYC).", "PBEsol states of a free atom in the DFT code (1 atoms): 78 s on 8 vCPUs (AMD EPYC).", "PBEsol points that settle a saddle, and its search for lower states, in the DFT code, 2 runs (81 atoms): 202 to 448 s each on 16 vCPUs (Intel Xeon).", "PBEsol points that settle a minimum, and its search for lower states, in the DFT code, 2 runs (81 atoms): 209 to 326 s each on 16 vCPUs (AMD EPYC, Intel Xeon).", "HSE06+D3(BJ) single point of a clean slab, with the search for lower states, in the DFT code (80 atoms): 27 s on one H200.", "HSE06+D3(BJ) states of a free atom in the DFT code (1 atoms): 126 s on 8 vCPUs (AMD EPYC).", "HSE06+D3(BJ) single point of a clean slab, for its band edges, in the DFT code (80 atoms): 8 s on one H200.", "HSE06+D3(BJ) single points, with the search for lower states, in the DFT code (81 atoms): 66 s on one H100."]}